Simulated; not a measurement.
{"formula": "Ca2Co(BO3)2", "space_group": "C2/m", "property": "effective masses", "method": {"name": "r²SCAN+U without spin–orbit coupling or phonons, as the bare bands' conductivity masses, averaged over each edge's carriers at 300 K", "program": "The DFT code and BoltzTraP2 26.3.1"}, "notes": ["A carrier's mass is the harmonic mean over directions.", "The distance to the next band is the least at one k-point, among the states within 0.1 eV of the edge.", "The masses are averaged over magnetic domains.", "The moments are held in their order, which a real crystal may have lost at 300 K. Another order, even of nearly the same energy, can halve or double a heavy mass.", "Values are capped at 50 mₑ. A heavier mass is only rough, and the interpolation's noise can make it far too light.", "These masses can depend strongly on the U, and with the same U two codes differed by a quarter in one of our tests. Real carriers in such a crystal may hop as small polarons, which are left out.", "The remaining notes are on the crystal's structure and ground state.", "In our tests on oxides, the gap in r²SCAN with a U missed measured ones by 0.5 eV on average, and was about as often too wide as too narrow.", "r²SCAN+U can choose the wrong magnetic order, or give one to a crystal that really has none."], "caution": "Some of these results are doubtful; see the notes after them.", "structure": {"cell": {"a": 8.651, "b": 5.053, "c": 5.929, "beta": 117.69}, "sites": [["Ca", "4i", 0.2029, 0, 0.6832], ["Co", "2a", 0, 0, 0], ["B", "4i", 0.4497, 0, 0.2422], ["O", "4i", 0.2727, 0, 0.1349], ["O", "8j", 0.0439, 0.2663, 0.2944]], "relaxed_in": "r²SCAN+U (U = 2.3 eV on Co)", "starting_structure": "a calculated one from the Alexandria database"}, "values": {"electron_mass_mₑ": 46, "electron_masses_by_direction_mₑ": {"at 10° from the normal to the bc plane": 19, "at 10° from c": "over 50", "along b": "over 50"}, "electron_density_of_states_mass_mₑ": 27, "effective_density_of_conduction_states_at_300_K_per_cm3": 3.6e+21, "distance_to_the_next_conduction_band_of_its_spin_eV": 0.77, "hole_mass_mₑ": 10, "hole_masses_by_direction_mₑ": {"at 2° from a": 6.5, "along b": 9.4, "at 2° from the normal to the ab plane": 29}, "hole_density_of_states_mass_mₑ": 14, "effective_density_of_valence_states_at_300_K_per_cm3": 1.3e+21, "distance_to_the_next_valence_band_of_its_spin_eV": 0.05}, "ground_state": {"method": "r²SCAN+U", "program": "dft", "energy_above_hull_meV_per_atom": 20, "magnetic_order": "antiferromagnetic"}, "notes_on_the_results": {"notes": ["Electrons: 19.0 mₑ at 10° from the normal to the bc plane, 150 at 10° from c and 170 along b, with a harmonic mean of 45.9. Their density-of-states mass, with all bands and valleys, is 27.3 mₑ. At the edge's own wavevector, the next band of its spin lies 0.94 eV higher. Among the states within 0.1 eV of the edge, that vertical distance falls to about 0.77 eV.", "The magnetic cell is twice as large as the crystal's primitive cell. That folds the bands, so the next band can be the same one, brought from another wavevector."], "on_the_method": {"known_error": "We have no test on magnets or on bands as narrow as its electrons' and holes', whose masses depend strongly on the functional and the U, and whose real carriers often hop as small polarons."}}, "run_times": {"this_property": ["r²SCAN+U single point with band energies, 5 runs (22 atoms, 192 k-points, spin-polarised): from 23 s (bands at 1 k-point) to 71 s (bands at 320 k-points) on 16 vCPUs (AMD EPYC), summing to 3.9 min.", "BoltzTraP2, band interpolation and Boltzmann transport (22 atoms, 10 bands, 376 irreducible k-points): 6 s on 4 vCPUs (AMD EPYC).", "Together these used 62 vCPU-minutes."]}}